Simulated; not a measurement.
{"formula": "ScHf3Ni4", "space_group": "Pm", "property": "optical response and colour of a metal", "method": {"name": "r²SCAN", "program": "dft", "known_error": "In our tests on 21 metals, its reflectance near 633 nm missed the measured one by 4 percentage points in the median, but by 19 to 28 in copper, TiN and AuAl₂, and in an earlier test by 38 in VN."}, "notes": ["The spectrum is that of independent particles, without local fields or spin–orbit coupling. The free electrons' damping isn't calculated, but taken as 0.1 eV. The transitions between bands are smeared by 0.1 eV, and their lifetimes, which would smooth peaks and dips, are left out.", "A reflectance is a flat surface's at normal incidence, and the colour is that of its mirror reflection in daylight. They and ε are means over polarisations. The film is free-standing and has that mean ε, and the sunlight is AM1.5G. The sphere is far smaller than the wavelength, and a value for a range is a mean over photon energy.", "The lowest plasmon is taken as the first energy at which ε₁ rises through zero with an ε₂ under 2, or under 5 if that zero is sharp. The strongest peak of energy loss can lie far higher. Over 8 eV ε₁ often grazes zero, so the plasmon can be many eV wide, and another zero could have counted. Its energy hasn't been tested against measurement."], "values": {"unscreened_plasma_energy_of_free_electrons_eV": 3.13, "least_unscreened_plasma_energy_over_polarisations_eV": 2.99, "polarisation_of_plasmon_and_onset": "none, as they are those of the mean ε", "lowest_plasmon_eV": 16.11, "interband_onset_eV": null, "reflectance_percent": {"450 nm": 49, "550 nm": 55, "633 nm": 55, "650 nm": 54}, "permittivity_at_633_nm": {"ε1": 0.58, "ε2": 22}, "interband_ε2": {"0.5 eV": 78, "0.75 eV": 53, "1 eV": 36, "1.25 eV": 29, "1.5 eV": 23, "2 eV": 22, "3 eV": 13, "5 eV": 9.6}, "colour_CIELAB": {"L*": 78, "a*": -1, "b*": 5, "C*": 5}, "sunlight_absorbed_by_an_opaque_piece_percent": 42, "daylight_through_a_10_nm_film_percent": 23, "width_of_hyperbolic_range_eV": 0.0, "absorption_of_a_small_sphere_in_water_um2_per_um3": {"400 to 700 nm": 15, "700 to 1350 nm": 5.6}, "mean_interband_ε2_from_800_to_2500_nm": 41}, "structure": {"cell": {"a": 4.967, "b": 4.159, "c": 6.231, "beta": 90.99}, "sites": [["Sc", "1a", 0, 0, 0], ["Hf", "1a", 0.2136, 0, 0.4987], ["Hf", "1b", 0.4987, 0.5, 0.1353], ["Hf", "1b", 0.7114, 0.5, 0.6328], ["Ni", "1a", 0.4973, 0, 0.8558], ["Ni", "1a", 0.707, 0, 0.3526], ["Ni", "1b", 0.0012, 0.5, 0.2886], ["Ni", "1b", 0.2136, 0.5, 0.7714]], "relaxed_in": "r²SCAN", "starting_structure": "a guess, made by putting other elements into another crystal's structure, and relaxing or resizing it with learned potentials"}, "ground_state": {"method": "r²SCAN", "program": "dft", "energy_above_hull_meV_per_atom": 12, "magnetic_order": "none"}, "notes_on_the_results": {"notes": ["The free electrons' plasma energy is 3.13 eV (3.3 nearly perpendicular to the ab plane, 3.1 along b and 3.0 at 7° from a). The mean ε₁ first rises through zero at 1.66 eV, but with an ε₂ of 21 that is too damped to count as a plasmon. The lowest zero that is sharp, or has little loss, is the plasmon at 16.11 eV.", "The mean ε₂ of the transitions between bands is already over 1 at 0.3 eV, the lowest energy that is looked at, so no onset is given. A clear window, in which it stays under 1 just above the plasmon, is looked for only where the plasmon lies under 5 eV.", "At 633 nm, by axis, ε is −3.4 + 25i along c, 1.2 + 23i along a and 3.9 + 18i along b. Depending on the polarisation, the reflectance runs from 49 to 60%, a contrast of 11 points.", "The absorption of a small sphere of it in water has no strong, clear peak between 0.5 and 5 eV, but rises to 55 μm² per μm³ by 5 eV. The sphere's plasmon needs ε₁ near −3.5 and a small ε₂.", "From 1.85 eV to 3.40 eV, ε₁ is negative for one polarisation and positive for another, and that is the widest of several such stretches. But to count as hyperbolic it has to be larger in size than ε₂ in both, and no such range is 0.05 eV wide. Within that stretch it comes nearest at 2.88 eV, where ε is −4.1 + 15i nearly perpendicular to the bc plane and 4.6 + 14i along b."]}, "run_times": {"this_property": ["r²SCAN single point with independent-particle optics (8 atoms, 480 k-points, 240-point k-mesh for the optics, 162 bands, k·p interpolation between the k-points): 2.8 min on 4 vCPUs (AMD EPYC)."]}}